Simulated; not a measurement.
{"formula": "CeMnCl6", "space_group": "C2/m", "property": "magnetic ground state among collinear orders", "method": {"name": "r²SCAN+U+rVV10 (U = 1.7 eV on Mn)", "program": "dft", "known_error": "On oxides and halides with a U in our tests, it told rightly whether a magnet has a net moment or is an antiferromagnet in 158 of 184, missed measured ordered moments by 0.3 μB on average, and gave an order to 10 of 11 that really have none."}, "notes": ["The moments are spins alone, and a site's is that within a sphere whose radius is about 0.4 of its atom's shortest bond.", "In our tests on five chlorides and bromides, the gap in r²SCAN with a U was up to 1.5 eV too narrow."], "caution": "Some of these results are doubtful; see the notes after them.", "structure": {"cell": {"a": 6.396, "b": 10.895, "c": 6.39, "beta": 107.26}, "sites": [["Ce", "2a", 0, 0, 0], ["Mn", "2d", 0, 0.5, 0.5], ["Cl", "4i", 0.2515, 0, 0.7445], ["Cl", "8j", 0.2372, 0.339, 0.7404]], "relaxed_in": "r²SCAN+U+rVV10 (U = 1.7 eV on Mn)", "starting_structure": "a calculated one from the Alexandria database"}, "values": {"magnetic_order": "ferromagnetic", "kind_of_order_is_decided_in_this_method": false, "net_moment_μB_per_formula_unit": 5.0, "magnetisation_T": 0.27, "site_moments_μB": {"Ce": 0.12, "Mn": 4.45}, "list_of_orders": [{"order": "parallel spins", "energy_meV_per_magnetic_atom": 0}, {"order": "spins opposed in all of the Mn–Mn pairs at 6.32 Å and none at 6.39 Å", "energy_meV_per_magnetic_atom": 0.2}, {"order": "spins opposed in half of the Mn–Mn pairs at 6.32 Å and all at 6.39 Å", "energy_meV_per_magnetic_atom": 1.3}, {"order": "spins opposed in none of the Mn–Mn pairs at 6.32 Å and half at 6.39 Å", "energy_meV_per_magnetic_atom": 2.9}]}, "ground_state": {"method": "r²SCAN+U+rVV10", "program": "dft", "energy_above_hull_meV_per_atom": 43}, "notes_on_the_results": {"notes": ["By their coarse meshes of k-points, the list's energies can be several meV off.", "The magnetic order is undecided, since the lowest states are too close to rank with confidence. One of them has opposed spins and no net moment, and the values are for another.", "This is the lowest state found from ten collinear starts. The list's distances and energies, per Mn, are from rougher runs with fewer k-points, on the structure relaxed from parallel spins. With the full k-points, and relaxed only where that promised a gain, the best other state lies 0.2 meV per Mn higher. The gap depends on the order: in r²SCAN+U+rVV10 and on the same k-points, another state, with opposed spins and no net moment, has a gap that is 0.06 eV wider. In the rougher runs, an opposed order at +2.9 meV per Mn has a gap in r²SCAN+U+rVV10 that is 0.18 eV wider than parallel spins'. The list leaves out further states, from +3.0 up."]}}